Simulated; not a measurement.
{"formula": "Ca2LaMg", "space_group": "P4mm", "property": "magnetic ground state among collinear orders", "method": {"name": "r²SCAN", "program": "dft", "known_error": "On metals with no moment on V to Ni or in an f shell in our tests, it told rightly whether a magnet has a net moment or is an antiferromagnet in 4 of 7, gave moments to 7 of 18 that have no magnetic order, and made weak magnets' moments several times too large. Its competing phases and elements may have used any of our builds. Put on one zero, their energies agreed within 0.13 meV per atom in nine of ten, but about one magnetic run in fifty ended in another state."}, "notes": ["The moments are spins alone, and a site's is that within a sphere whose radius is about 0.4 of its atom's shortest bond.", "A label such as Ca2 counts that element's sites, in the structure's order.", "The polarisation is averaged over about 0.1 eV.", "r²SCAN can give a metal moments that are too large, or that the real one lacks, and can choose the wrong order."], "caution": "Some of these results are doubtful; see the notes after them.", "structure": {"cell": {"a": 3.961, "c": 9.486}, "sites": [["Ca", "1a", 0, 0, 0], ["Ca", "1b", 0.5, 0.5, 0.2985], ["La", "1a", 0, 0, 0.5823], ["Mg", "1b", 0.5, 0.5, 0.7911]], "relaxed_in": "r²SCAN", "starting_structure": "a calculated one from the Alexandria database"}, "values": {"magnetic_order": "ferromagnetic", "kind_of_order_is_decided_in_this_method": true, "net_moment_μB_per_formula_unit": 1.33, "magnetisation_T": 0.1, "site_moments_μB": {"Ca2": 0.18, "La": 0.38}, "spin_polarisation_at_fermi_level_percent": 22, "list_of_orders": [{"order": "parallel spins", "energy_meV_per_magnetic_atom": 0}, {"order": "spins opposed in half of the La–La pairs at 9.51 Å", "energy_meV_per_magnetic_atom": 16.0}, {"order": "spins opposed in all of the La–La pairs at 9.51 Å (0.2 μB on La)", "energy_meV_per_magnetic_atom": 34}, {"order": "no moments", "energy_meV_per_magnetic_atom": 73}]}, "ground_state": {"method": "r²SCAN", "program": "dft", "energy_above_hull_meV_per_atom": 42}, "notes_on_the_results": {"notes": ["By their coarse meshes of k-points, the list's energies can be several meV off.", "This is the lowest state found from eight collinear starts. The list's distances and energies, per La, are from rougher runs with fewer k-points, on the structure relaxed from parallel spins. With the two compared states relaxed and with the full k-points, the best other state of short period (spins opposed in all of the pairs at 9.51 Å) lies 19.0 meV per La higher. Most of the moment lies outside the spheres of the atoms that count as magnetic, so these energies aren't couplings between those atoms' spins. An order that turns over less often, as with two layers up and two down, or unevenly, as with one spin in four, lies closer to parallel spins, at +11.6 meV per La with the full k-points, but isn't counted as the best other state.", "The best other state, which lay at +34 meV per La in the rougher runs, has relaxed into a structure that differs from the ground state's by a strain of up to 5.6% and shifts of up to 0.05 Å. A start with parallel spins that is relaxed from there reaches no clearly lower form."]}}